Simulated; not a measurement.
{"material": "amorphous Sc₃₇Hf₃₅Zr₂₈ oxynitride with 12% N", "nominal_atomic_percent": {"Hf": 12.9, "N": 7.58, "O": 55.55, "Sc": 13.64, "Zr": 10.32}, "how_its_cells_were_made": "The learned potential PET-MAD-S 1.6 cooled 6 melts of about 100 atoms (starting temperature 4300 to 4500 K) at 94 to 300 K/ps, with its pressure corrected to DFT's, to 45% of their starting temperature, and then to 300 K in a few ps. VASP, in r²SCAN+rVV10 without spin, then relaxed each glass's atoms and volume at 0 K. Springs kept the hot anions from pairing. So fast a quench leaves more disorder than a real glass has, and the composition may really crystallise or unmix.", "cell": "Number 4 of 6. One cell's values scatter about the glass's.", "atoms_in_the_cell": {"Hf": 13, "N": 8, "O": 57, "Sc": 14, "Zr": 11}, "structure": {"method": "A learned potential's quench, last relaxed in r²SCAN+rVV10 by our DFT code.", "cubic_cell_side_angstrom": 10.834, "positions_angstrom": {"Hf": [[5.02, 4.11, 7.19], [0.28, 5.54, 1.16], [1.24, 4.37, 7.4], [4.9, 0.27, 7.03], [6.44, 9.54, 2.58], [3.37, 2.41, 4.97], [3.8, 5.04, 10.07], [1.04, 1.61, 2.26], [6.89, 6.0, 0.85], [2.79, 4.29, 2.11], [10.46, 2.23, 10.19], [8.61, 3.68, 2.27], [8.33, 4.8, 6.17]], "N": [[8.93, 3.22, 4.31], [4.31, 8.97, 6.68], [8.02, 6.88, 10.18], [6.6, 3.76, 5.85], [10.3, 10.18, 0.8], [2.97, 2.24, 2.83], [3.41, 0.42, 5.33], [2.11, 5.13, 0.36]], "O": [[5.23, 0.34, 2.87], [8.12, 9.69, 9.12], [9.93, 2.21, 1.5], [5.13, 9.62, 0.89], [5.55, 6.35, 7.48], [6.2, 0.92, 8.51], [0.75, 3.77, 2.58], [1.47, 3.05, 5.51], [9.7, 6.14, 5.03], [6.83, 4.84, 2.63], [1.42, 1.66, 0.26], [10.2, 3.96, 6.42], [5.28, 2.87, 3.86], [9.35, 5.64, 2.33], [2.91, 8.06, 1.85], [10.65, 0.99, 3.85], [9.8, 8.97, 5.89], [2.13, 9.18, 10.46], [6.34, 0.48, 5.6], [7.32, 8.67, 4.26], [7.96, 0.04, 3.49], [8.66, 6.41, 7.46], [3.93, 4.32, 5.49], [5.85, 1.44, 0.14], [1.41, 6.04, 3.03], [4.25, 6.67, 5.22], [10.34, 8.54, 8.77], [7.63, 9.92, 0.88], [7.09, 6.24, 4.96], [0.28, 5.88, 8.43], [2.04, 8.83, 4.63], [0.59, 3.03, 8.64], [8.54, 1.55, 10.21], [3.22, 6.99, 9.34], [4.81, 8.66, 3.66], [5.04, 6.4, 0.23], [1.66, 10.51, 2.64], [7.29, 7.57, 2.06], [7.23, 2.2, 2.35], [5.31, 3.87, 9.2], [3.13, 4.78, 8.07], [7.11, 8.85, 6.82], [0.07, 0.52, 9.03], [4.36, 2.25, 6.9], [3.12, 0.11, 8.22], [5.47, 8.79, 9.37], [8.91, 0.89, 6.45], [10.26, 8.44, 3.14], [10.17, 4.31, 10.74], [7.55, 4.13, 0.23], [1.65, 8.1, 7.42], [4.31, 3.72, 0.86], [4.07, 5.57, 2.93], [0.57, 0.11, 6.26], [0.05, 7.38, 0.34], [8.08, 3.91, 8.25], [1.3, 5.89, 5.91]], "Sc": [[8.85, 0.51, 1.68], [3.49, 10.33, 3.57], [1.88, 0.21, 9.71], [10.55, 7.19, 6.75], [2.36, 9.88, 6.57], [9.88, 10.28, 7.76], [0.27, 9.85, 4.41], [8.0, 10.1, 5.5], [0.91, 8.98, 1.5], [9.11, 5.37, 9.23], [1.21, 7.54, 9.35], [0.34, 4.85, 4.47], [3.51, 7.12, 7.24], [6.96, 7.62, 8.4]], "Zr": [[3.99, 8.24, 0.05], [10.4, 1.96, 5.62], [9.19, 8.74, 10.56], [7.01, 2.73, 9.61], [7.09, 2.07, 4.52], [6.41, 10.43, 10.08], [5.13, 2.11, 1.88], [2.98, 7.22, 3.69], [5.74, 8.02, 5.53], [8.7, 7.23, 3.61], [5.57, 5.0, 4.28]]}}, "density": {"method": "The volume that VASP's r²SCAN+rVV10 gave after the learned potential's quench.", "known_error": "It was 4% from the measured density (root mean square) in 45 oxide glasses and dense films.", "g_per_cm3": 6.5}, "thermal_conductivity": {"method": "Calculated by the harmonic theory of Allen and Feldman, in r²SCAN+rVV10 without spin, by our plane-wave PAW DFT code. That relaxed the cell's atoms again at its volume, to 0.003 eV/Å, and found its force constants by perturbation theory, at 500 eV and Γ. They were interpolated to 4×4×4 wavevectors, with the long-ranged forces of the Born charges. A mode's diffusivity sums its couplings to the others by the heat flux, and we gave that sum's delta function a Gaussian's standard deviation of 1.1 meV, which is four spacings of the lower half of the modes. The modes have Bose–Einstein statistics, and the structure is frozen at every temperature. Anharmonicity, the long free paths of sound waves, any electrons' heat and a film's interfaces are left out.", "known_error": "It usually reads low, and it failed its check on films. For about 55 bulk oxide glasses at room temperature, it gave a median 0.8 of the measured value, and 0.65 to 1.1 for eight in ten. About a quarter of those were measured as diffusivities, which we multiplied by our own heat capacities. For 19 oxide and nitride films the median was 0.8 too, but that range was 0.5 to 1.6, and it predicted the changes between one laboratory's films no better than assuming none. In–Zn and In–Ga–Zn oxides read 0.45 to 0.75, and no oxide of Hf or Zr could be checked. Other temperatures are nearly unchecked, and the cold values can be much lower still, as Si₃N₄'s was at 100 K.", "at_300_k_w_per_m_k": 0.955, "along_x_y_and_z_at_300_k_w_per_m_k": [0.941, 0.954, 0.97], "by_temperature_w_per_m_k": {"100 K": 0.447, "150 K": 0.643, "200 K": 0.786, "250 K": 0.885, "300 K": 0.955, "400 K": 1.04, "500 K": 1.09, "600 K": 1.11}}, "dielectric_response": {"method": "Perturbation theory in r²SCAN+rVV10 by our DFT code, on a shifted 2×2×2 mesh, with the ions' part from the harmonic modes at Γ. One soft mode can dominate that part in a cell.", "known_error": "These weren't themselves checked against measurements. In 356 oxide cells both constants were a median 2% above those of a method in VASP, whose static constant erred by about 25% against measured oxides. That one was 1.6 to 1.8 times too high for five of nine films with much La or Zr, and only 0.4 to 0.6 of the four highest measured constants, those of Nb₂O₅, SrTa₂O₆, LaLuO₃ and a bismuth borate.", "electronic_dielectric_constant": 4.94, "static_dielectric_constant": 25.9, "mean_born_charges_e": {"Hf": 5.08, "N": -3.23, "O": -2.63, "Sc": 3.81, "Zr": 5.14}}, "notes_on_the_results": {"remarks": ["1 of the 6 melts showed Bragg peaks at first, and ended amorphous only when cooled again, faster."]}, "run_times": ["r²SCAN+rVV10 relaxation, perturbation theory with a field and Allen–Feldman sums in our DFT code (103 atoms): 696 s on 16 vCPUs (AMD EPYC)."]}